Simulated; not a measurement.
{"formula": "IrSbS", "space_group": "Pbca", "property": "point defect", "of": {"defect": "Ir vacancy"}, "method": {"name": "HSE06 supercell at one k-point, with the atoms held where r²SCAN left them after a search in PBEsol, and corrected for its size", "program": "VASP 6.6.1, with our DFT code for the band gap and the permittivities, and pydefect 0.10.1 for the correction"}, "notes": ["Charges from +3 to −3 were calculated, in a supercell of 96 atoms whose images lie 12.3 Å apart. There, at one mean-value k-point, away from Γ, VASP relaxed 20 defect structures with PBEsol, and then, with r²SCAN, the best at each charge that the defect held. A relaxation stops, often at its first step in the second functional, once it is predicted to gain under 4 meV more in the first or 8 meV in the second, and that gain is counted. One that runs out of steps may have up to 50 meV left. The size correction (after Kumagai and Oba) uses a static permittivity of 17.3 to 19.3 by axis.", "VASP then ran HSE06 on seven of the defect's structures and on the perfect cell, with the atoms held. Those are the states that were stable in r²SCAN or might become so, and the hybrid hasn't tested any other charge. The valence-band top is the perfect cell's highest level, moved by r²SCAN's step from its k-point to the true top, and the gap of 2.1 eV is HSE06's by our DFT code. These values leave out spin–orbit coupling, which hardly changes the ground state's gap.", "The remaining notes are on the crystal's structure and ground state.", "The gap in r²SCAN is typically 20 to 30% too narrow, by our tests."], "caution": "Some of these results are doubtful; see the notes after them.", "values": {"host_band_gap_eV": 2.08}, "structure": {"cell": {"a": 6.074, "b": 6.159, "c": 12.189}, "sites": [["Ir", "8c", 0.0102, 0.1755, 0.1202], ["Sb", "8c", 0.118, 0.061, 0.3203], ["S", "8c", 0.1226, 0.6905, 0.5675]], "relaxed_in": "r²SCAN", "starting_structure": "a guess, made by putting other elements into another crystal's structure, and relaxing or resizing it with learned potentials"}, "ground_state": {"method": "r²SCAN", "program": "our DFT code", "energy_above_hull_meV_per_atom": 0, "magnetic_order": "none"}, "notes_on_the_results": {"notes": ["The study in r²SCAN has these doubts. The energy at a charge of +1 turns on whether one of its orbitals shifts with a band edge from r²SCAN to HSE06, so neither that nor its levels are settled. A separate search, for the crystal's doping limits, found this defect lower, with a formation energy at the valence-band top of 1.52 eV at a charge of +1. So which charges are stable isn't settled, nor is any level or energy that this undercuts. Two or more of the vacancy's holes can bond the anions around it in many ways, and the search began from few of those. In our tests on cations' vacancies a wider one lowered some states by over 1 eV, and changed the stable charges of 25 of 38, mostly by adding a positive one low in the gap. So at the charges that hold that many holes the energy may be too high, and a stable charge or a level may be missing or wrong. Whether a charge more positive than 0 is stable isn't known, since that turns on an energy that this method can't give. The hybrid ran only on its structures, so a level beside a charge of +1 and 0 isn't settled here either.", "A charge of +2 isn't counted, since its last carriers may belong to the host, and stay near the defect only in so small a cell. But it may be a real state of the defect.", "As the Fermi level rises through the gap, the defect's charge seems to go from +2 to 0, then −1, then −2, then −3. (+2/0) isn't settled, and came out 0.16 eV above the valence-band top and 1.92 eV below the conduction-band bottom. It takes more than one electron at once, but there the charge +1 lies 0.03 eV higher, so near that a negative U isn't shown. (0/−1) isn't settled, and came out 0.67 eV above the valence-band top and 1.41 eV below the conduction-band bottom. (−1/−2) lies 1.24 eV above the valence-band top and 0.84 eV below the conduction-band bottom. (−2/−3) lies 1.57 eV above the valence-band top and 0.51 eV below the conduction-band bottom.", "Counting from the valence-band top, the study from r²SCAN's energies, in the same gap, has (+1/0) at 0.43 eV; (0/−1) at 0.89 eV; (−1/−2) at 1.42 eV; (−2/−3) at 1.72 eV. Not all of that study's levels are settled.", "At a charge of 0, with one unpaired electron and 48% of the atoms' spin on two Sb and one Ir, its 3 nearest S (at first 2.43 to 2.46 Å away) move about 0.05 Å outwards, and its 3 nearest Sb (at first 2.59 to 2.62 Å away) move by under 0.05 Å on average. At a charge of +2, with one unpaired electron and 51% of the atoms' spin on one Ir and two S, its 3 nearest S (at first 2.43 to 2.46 Å away) move about 0.05 Å outwards, and its 3 nearest Sb (at first 2.59 to 2.62 Å away) move about 0.1 Å outwards. At a charge of −1, its 3 nearest S (at first 2.43 to 2.46 Å away) move about 0.05 Å outwards, and its 3 nearest Sb (at first 2.59 to 2.62 Å away) move about 0.1 Å inwards. At a charge of −2, with one unpaired electron and 55% of the atoms' spin on two Sb and two Ir, its 3 nearest S (at first 2.43 to 2.46 Å away) move about 0.05 Å outwards, and its 3 nearest Sb (at first 2.59 to 2.62 Å away) move about 0.1 Å inwards. At a charge of −3, its 3 nearest S (at first 2.43 to 2.46 Å away) move about 0.05 Å outwards, and its 3 nearest Sb (at first 2.59 to 2.62 Å away) move about 0.15 Å inwards.", "This method has missed carriers that trap themselves on low-spin Co in its oxides, so it may miss one on Ir here, and a level near a band edge may in truth be deeper. That near the valence-band top, and at so high a charge, (+2/0) may not lie in the gap at all, given the error of the correction for the cell's size.", "Another form of this crystal is 4 meV per atom lower, so this one may be unstable to a distortion that this supercell can't hold."], "on_the_method": {"known_error": "This sort of defect wasn't checked systematically, but donors' levels deeper than 0.1 eV were 0.3 eV from measured ones on average, and anion vacancies' 0.5 eV."}}, "run_times": {"this_property": ["Our DFT code, r²SCAN single point (24 atoms, 24 k-points): 16 s on 4 vCPUs (AMD EPYC).", "Our DFT code, HSE06 single point with band energies (24 atoms, 75 k-points, bands at 6 k-points): 7.0 min on 32 vCPUs (AMD EPYC).", "Our DFT code, r²SCAN single point with band energies (24 atoms, 75 k-points, bands at 4 k-points): 9 s on 16 vCPUs (AMD EPYC).", "Our DFT code, r²SCAN DFPT Γ-point phonons, permittivity and Born charges with their ground state (24 atoms, 48 k-points, further k-points of its own for the field's response): 2.7 min on 16 vCPUs (AMD EPYC).", "pydefect, finite-size charge corrections, 31 runs: 1 to 3 s each on 4 vCPUs, summing to 68 s.", "Its runs, timed or not, include those on the perfect crystal, and the semilocal search for the defect's structures."]}}